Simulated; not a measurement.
{"formula": "Y3IrAl3Ge2", "space_group": "P-62m", "property": "relaxed structure and formation energy", "method": {"name": "r²SCAN", "program": "dft", "known_error": "On alloys and other crystals with few anions or none in our tests, it missed measured formation enthalpies by 0.05 eV per atom and volumes by 1.5% on average. Its competing phases and elements may have used any of our builds. Put on one zero, their energies agreed within 0.13 meV per atom in nine of ten, but about one magnetic run in fifty ended in another state."}, "notes": ["A learned potential took the relaxation's first steps, and DFT finished it. No distortion of lower symmetry was looked for, except any that an order of spins or orbitals brings, so the crystal may be unstable against one.", "The values with spin–orbit coupling rest on a further run, with no atom moved. All the others leave it out.", "The hull is built from a list of measured and predicted phases of these elements, in the same method. Most of those were relaxed by a learned potential and then loosely by DFT, which in a few left the potential's cell as it was.", "In our tests the cohesive energies of 22 transition metals missed by 0.4 eV per atom on average, and a compound carries its elements' errors in proportion.", "The states at the Fermi level are averaged over about 0.1 eV.", "The formation energy is relative to hcp Y (ferromagnetic in r²SCAN, unlike the real metal; the moments lower that metal by about 40 meV per Y atom), fcc Ir, fcc Al and diamond Ge.", "Our list of phases has no other structure of this formula, so none was compared."], "structure": {"cell": {"a": 6.956, "c": 4.227}, "sites": [["Y", "3f", 0.4145, 0, 0], ["Ir", "1a", 0, 0, 0], ["Al", "3g", 0.7729, 0, 0.5], ["Ge", "2d", "1/3", "2/3", 0.5]], "relaxed_in": "r²SCAN", "before_relaxation": {"source": "a calculated one from the Open Quantum Materials Database", "space_group": "P-62m", "cell": {"a": 6.992, "c": 4.225}, "sites": [["Y", "3f", 0.4136, 0, 0], ["Ir", "1a", 0, 0, 0], ["Al", "3g", 0.7718, 0, 0.5], ["Ge", "2d", "1/3", "2/3", 0.5]]}}, "values": {"formation_energy_eV_per_atom": -0.984, "energy_above_hull_meV_per_atom": 0, "cohesive_energy_eV_per_atom": 5.21, "band_gap_eV": 0.0, "states_at_fermi_level_per_eV_per_atom": 0.24, "unenhanced_sommerfeld_coefficient_mJ_per_K2_per_mol_of_atoms": 0.56, "density_g_per_cm3": 6.42, "volume_Å3_per_atom": 19.68, "magnetic_order": "none", "formation_energy_with_spin_orbit_eV_per_atom": -0.982, "band_gap_with_spin_orbit_eV": 0.0, "states_at_fermi_level_with_spin_orbit_per_eV_per_atom": 0.24, "dimensions_of_bonding": 3, "is_polar": false, "nearest_neighbours_Å": {"Ir–Al": 2.64, "Al–Ge": 2.76, "Y–Ir": 2.88}, "neighbours": {"Y": "1 Ir at 2.88 Å, 4 Ge at 2.98 Å, 6 Al at 3.27 Å and 4 Y at 3.63 Å", "Ir": "6 Al at 2.64 Å and 3 Y at 2.88 Å", "Al": "2 Ir at 2.64 Å, 2 Al at 2.74 Å, 2 Ge at 2.76 Å and 6 Y at 3.27 Å", "Ge": "3 Al at 2.76 Å and 6 Y at 2.98 Å"}, "lowest_mixture_of_other_formulas": [{"formula": "Y2Ir3Al9", "space_group": "Cmcm", "share_of_atoms": 0.518, "formation_energy_eV_per_atom": -0.941, "structure_is_from": "the Materials Project"}, {"formula": "Y4Ge3", "space_group": "I-43d", "share_of_atoms": 0.259, "formation_energy_eV_per_atom": -1.013, "structure_is_by_analogy": true}, {"formula": "YGe", "space_group": "Cmcm", "share_of_atoms": 0.222, "formation_energy_eV_per_atom": -0.977, "structure_is_from": "the Materials Project"}], "energy_above_that_mixture_meV_per_atom": -16}, "notes_on_the_results": {"notes": ["The relaxed crystal is itself among the listed phases, one from OQMD.", "No lower state came from starting with parallel spins."]}, "run_times": {"relaxation_and_ground_state": ["The learned potential PET-MAD, first guess at the structure, which DFT may not use (9 atoms): 11 s on 4 vCPUs (AMD EPYC).", "r²SCAN single point, 5 runs (9 atoms): from 8 s (225 k-points, light settings) to 18 s (588 k-points) on 4 vCPUs (AMD EPYC), summing to 71 s.", "r²SCAN relaxation (9 atoms, 243 k-points, 5 steps): 20 s on 4 vCPUs (AMD EPYC).", "r²SCAN single point with band energies (9 atoms, 324 k-points, bands at 134 k-points): 9 s on 16 vCPUs (AMD EPYC).", "r²SCAN single point with density of states (9 atoms, 175 k-points, 1,400-point k-mesh for the density of states): 15 s on 4 vCPUs (AMD EPYC).", "r²SCAN+SOC single point with density of states (9 atoms, 175 k-points, 1,400-point k-mesh for the density of states): 21 s on 16 vCPUs (AMD EPYC).", "Together these used 16 vCPU-minutes."]}}